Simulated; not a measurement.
{"formula": "HfAl4C4", "space_group": "P-3m1", "property": "core-level shift in X-ray photoemission", "of": {"line": "Hf 4f", "reference": "hafnium, in space group 194"}, "method": {"name": "r²SCAN without spin–orbit coupling, with a core electron lifted to the Fermi level on one atom in a supercell of 162 atoms, and the valence electrons relaxed (ΔSCF). Our own script subtracts the reference crystal's result", "program": "VASP 6.6.1", "known_error": "In our tests on 43 lines of metals it missed the measured shifts by 0.3 eV on average, and Pd's and Pt's in intermetallics were about 0.6 too high."}, "notes": ["A positive shift is a higher binding energy than the reference's. The initial-state part is from the level's depth in the ground state, and the screening part is positive where the hole is screened less well than in the reference. Satellites, vibrations and surfaces are left out.", "The level's depth is from the crystal's own cell, and the screening part from two runs of the supercell with the same settings, with the hole and without. There the hole's atom is a species of its own, and the others may have softer PAW files.", "The reference was calculated at its measured structure."], "values": {"binding_energy_from_the_fermi_level_eV": 14.46, "binding_energy_shift_eV": 0.26, "initial_state_part_eV": -0.33, "screening_part_eV": 0.59, "counted_from": "the Fermi level", "reference_counted_from": "the Fermi level"}, "structure": {"cell": {"a": 3.326, "c": 21.924}, "sites": [["Hf", "2d", "1/3", "2/3", 0.0608], ["Al", "2c", 0, 0, 0.165], ["Al", "2c", 0, 0, 0.3514], ["Al", "2d", "1/3", "2/3", 0.5454], ["Al", "2d", "1/3", "2/3", 0.7322], ["C", "1a", 0, 0, 0], ["C", "1b", 0, 0, 0.5], ["C", "2c", 0, 0, 0.2531], ["C", "2d", "1/3", "2/3", 0.6328], ["C", "2d", "1/3", "2/3", 0.8768]], "relaxed_in": "r²SCAN", "starting_structure": "a calculated one from the Materials Cloud three-dimensional crystals database, as copied in the data set Massive Atomic Diversity"}, "ground_state": {"method": "r²SCAN", "program": "our DFT code", "energy_above_hull_meV_per_atom": 12, "magnetic_order": "none"}, "run_times": {"this_property": ["VASP, r²SCAN ground state with its core levels, 2 runs: 29 s (2 atoms, 5,733 k-points) and 10 min (18 atoms, 450 k-points) on 16 vCPUs (AMD EPYC).", "VASP, r²SCAN ΔSCF core-level binding energy from a ground state and a core-hole run, 2 runs: 8.0 min (36 atoms, 48 k-points) and 80 min (162 atoms, 36 k-points) on 16 vCPUs (AMD EPYC).", "Together these used 26 vCPU-hours.", "Its runs, timed or not, include those on its reference."]}}